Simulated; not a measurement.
{"formula": "KMnUS3", "space_group": "Cmcm", "property": "Bader charges", "method": {"name": "r²SCAN, with Bader's analysis of the density", "program": "our DFT code", "known_error": "In our tests on over 100 crystals, our DFT code's and VASP's mean charges of an element differed by 0.01 e in the median, and by about 0.3 e at most, in perchlorates, where our DFT code's match a calculation with all the electrons."}, "notes": ["Sites are numbered by element in the order of the structure's list, and are given only where an element's atoms differ by 0.05 e or more.", "A Bader charge is not an oxidation state: in a salt it's usually smaller, and in an alloy it also counts how the atoms share the space.", "Our own script averages the atoms' charges, and gives any maximum of the density on a bond between two like atoms of a non-metal or metalloid to those atoms.", "Electrons between the atoms, as in an electride, count as an atom's unless the density has a maximum there.", "The values leave out spin–orbit coupling.", "The remaining notes are on the crystal's structure and ground state.", "A partly filled 5f shell has several states in r²SCAN, and a calculation can end in one that is up to 0.1 eV per atom above the lowest, with another gap and another ranking of the magnetic orders.", "The ground state's moments on uranium are the spins alone, without the orbital moments that spin–orbit coupling brings. The real moments on uranium, and their order, may be quite different, or they may vanish.", "r²SCAN puts the filled 5f levels of uranium too high and the empty ones too low, which can close a gap, and then makes its magnetic order unreliable.", "Without a U, r²SCAN can turn an insulating sulfide or selenide with moments into a metal, as r²SCAN did GaV₄S₈ in our tests, though most such metals had no gap in HSE06 either.", "r²SCAN can give a metal moments that are too large, or that the real one lacks, and can choose the wrong order."], "caution": "The crystal's structure or ground state is in some doubt; see the notes after the results.", "structure": {"cell": {"a": 4.032, "b": 14.132, "c": 10.712}, "sites": [["K", "4c", 0, 0.2601, 0.25], ["Mn", "4c", 0, 0.5372, 0.25], ["U", "4a", 0, 0, 0], ["S", "4c", 0, 0.9407, 0.25], ["S", "8f", 0, 0.3734, 0.5654]], "relaxed_in": "r²SCAN", "starting_structure": "a calculated one from the Alexandria database"}, "values": {"mean_charges_e": {"K": 0.84, "Mn": 1.02, "U": 1.95, "S": -1.27}, "charges_of_unlike_sites_e": {"S1": -1.32, "S2": -1.25}, "mean_basin_volumes_Å3": {"K": 22.0, "Mn": 13.2, "U": 20.5, "S": 32.3}}, "ground_state": {"method": "r²SCAN", "program": "our DFT code", "energy_above_hull_meV_per_atom": 13, "magnetic_order": "ferrimagnetic", "kind_of_order_is_decided_in_this_method": false}, "notes_on_the_results": {"notes": ["The remaining notes are on the crystal's structure and ground state.", "The magnetic order is undecided, since the lowest states are too close to rank with confidence."]}, "run_times": {"this_property": ["Our DFT code, r²SCAN single point with Bader charges (12 atoms, 288 k-points, spin-polarised): 73 s on 16 vCPUs (Intel Xeon)."]}}